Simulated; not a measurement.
{"material": "amorphous La₁O₁.₂₉N₀.₁₄ on monolayer MoS₂", "family": "amorphous insulators on monolayer channels", "design": {"channel": "MoS2", "host": "La", "guest": null, "share": 0.2, "nitrogen": 0.1}, "what": "one periodic stack of amorphous La₁O₁.₂₉N₀.₁₄ and monolayer MoS₂, with two interfaces", "formula": "La40Mo12H8N6O55S24", "method": "A stack is periodic, with one perfect trigonal prismatic sheet of 12 formula units between the two faces of a film of the insulator. The film was melted and quenched alone by the learned potential PET-MAD, with every mass set to 25 u, and four hydrogens on each face, which extra anions balance (two H₂O in an oxide). Restraints kept it within 21 Å, the anions apart, and each hydrogen on an anion near its face. That potential, with D3's dispersion, laid the sheet on the film and set the stack's height. Then r²SCAN+rVV10 relaxed its atoms for up to about eight steps at Γ, and r²SCAN at one other k-point lined up the sheet and the film's middle by the potentials at their atoms. The insulator's edges are medians over 6 cells of the glass alone, which PET-MAD quenched and r²SCAN relaxed. They are from PBE0 with 1/ε∞ of exact exchange, in one snapshot of PET-MAD's zero-point and 300 K vibrations. The sheet is cut from the 2H crystal, as r²SCAN+rVV10 relaxes that. Its edges are the free sheet's in HSE06, each moved as spin–orbit coupling moves r²SCAN's. The code is our DFT code, but for the crystal, the spin–orbit shifts and the glass's ε∞, which are VASP's.", "check_against_measurements": {"summary": "This method failed its check, against 20 barriers for holes by photoemission on MoS₂ and WS₂ of one or more layers. A change of insulator was 1.31 eV off (root mean square), where 0.5 was allowed and predicting no change gives 1.28. The values were 1.0 eV off, and the worst, one each of TiO₂ and ZnO, 2.5 eV. Three changes of channel on silica were 0.95 eV off, against 0.57. Six conduction edges by internal photoemission were from 0.4 eV too low to 1.4 eV too high. These figures are from before hydrogen was tethered to the anions in the melt. The channel's gap, which the barrier for electrons subtracts, is unchecked, as are the density, the permittivity and the bonds.", "properties": {}}, "caveats": ["The barriers rest on the dipoles of the film's faces, which the potential and the assumed amount of hydrogen set, and the standard errors leave that out. The potential feels no long-range field, and nothing keeps a film unpolarised. So a stack's barriers are for the film's middle, between faces whose own can differ by 2 eV. An insulator that is grown on a sheet may meet it quite differently, and its screening of the sheet's gap isn't included.", "A stack has a gap if r²SCAN gives it over 0.3 eV at its one k-point. The others are averaged in, and the mean is unsound if they are the majority.", "By our own rule, a cell is partly crystallised if its cations' strongest Bragg peak is over half a perfect crystal's. Glassy ones have 0.15 to 0.4 of it, and some lie between.", "The hybrid's gaps of these glasses can miss those of real films by about 2 eV either way. Silica's is 9.9 eV against a measured 8.9 (Afanas'ev and Stesmans, 2000).", "The quick quench leaves defects in some films, such as molecules of water, or silicon with under four anions."], "this_stack": {"electron_barrier_ev": null, "hole_barrier_ev": null, "r2scan_gap_at_one_k_point_ev": 0.008}, "mean_of_all_stacks": {"electron_barrier_ev": null, "hole_barrier_ev": null, "percent_with_a_gap": 0.0}, "partly_crystallised": false, "strongest_bragg_peak_of_the_cations": 0.483, "closest_pair_across_without_hydrogen": {"atoms": "S–O", "angstrom": 3.05}, "hydrogens_on_no_anion": 0, "oxygens_with_two_or_more_hydrogens": 0, "quench_ps": 15.0, "structure_from_learned_potential": {"lattice_angstrom": [[11.0, 0.0, 0.0], [-5.5, 9.526, 0.0], [0.0, 0.0, 24.968]], "sites_fractional": [["Mo", 0.1651, 0.6443, 0.057], ["S", 0.8305, 0.3086, 0.9941], ["S", 0.8336, 0.312, 0.119], ["Mo", 0.3308, 0.9757, 0.0596], ["S", 0.0002, 0.6465, 0.9949], ["S", 0.9981, 0.6424, 0.1198], ["Mo", 0.1649, 0.1453, 0.0583], ["S", 0.836, 0.8135, 0.994], ["S", 0.8289, 0.8096, 0.1193], ["Mo", 0.329, 0.4751, 0.0548], ["S", 0.9985, 0.1436, 0.9945], ["S", 0.9958, 0.1451, 0.1192], ["Mo", 0.4968, 0.8123, 0.056], ["S", 0.1633, 0.4779, 0.9933], ["S", 0.1655, 0.477, 0.1185], ["Mo", 0.4974, 0.3107, 0.0566], ["S", 0.1647, 0.9761, 0.9992], ["S", 0.1634, 0.9779, 0.1214], ["Mo", 0.6683, 0.6446, 0.0544], ["S", 0.3294, 0.3073, 0.9936], ["S", 0.3344, 0.315, 0.1187], ["Mo", 0.8316, 0.9772, 0.0569], ["S", 0.4985, 0.6451, 0.9932], ["S", 0.5, 0.6437, 0.1145], ["Mo", 0.6647, 0.1441, 0.0578], ["S", 0.3301, 0.8127, 0.9945], ["S", 0.3316, 0.8083, 0.1203], ["Mo", 0.8342, 0.4777, 0.0559], ["S", 0.4946, 0.1419, 0.9972], ["S", 0.499, 0.1464, 0.1205], ["Mo", 0.9974, 0.8092, 0.0586], ["S", 0.6654, 0.4751, 0.9933], ["S", 0.6679, 0.478, 0.1167], ["Mo", 0.9989, 0.3114, 0.0562], ["S", 0.6653, 0.9786, 0.9948], ["S", 0.6639, 0.9758, 0.1195], ["O", 0.7062, 0.4233, 0.7725], ["La", 0.5262, 0.9321, 0.5061], ["La", 0.5839, 0.5438, 0.5031], ["La", 0.8867, 0.801, 0.6117], ["O", 0.9066, 0.5343, 0.3286], ["La", 0.1819, 0.4026, 0.5271], ["O", 0.8426, 0.7705, 0.7614], ["O", 0.6569, 0.1462, 0.5578], ["O", 0.5784, 0.5336, 0.2237], ["N", 0.0684, 0.7132, 0.4233], ["O", 0.3504, 0.3673, 0.5696], ["O", 0.711, 0.8608, 0.8569], ["O", 0.1172, 0.3601, 0.6885], ["O", 0.4147, 0.5255, 0.6806], ["O", 0.2029, 0.0427, 0.6285], ["N", 0.1752, 0.2381, 0.2409], ["O", 0.8622, 0.7523, 0.2794], ["O", 0.2374, 0.9008, 0.3011], ["La", 0.4688, 0.6802, 0.4056], ["La", 0.2527, 0.9244, 0.3952], ["O", 0.4535, 0.1934, 0.8092], ["O", 0.0433, 0.7378, 0.6689], ["O", 0.2407, 0.6429, 0.6121], ["O", 0.8728, 0.0155, 0.257], ["O", 0.4509, 0.8869, 0.416], ["O", 0.0976, 0.8423, 0.8025], ["La", 0.2742, 0.252, 0.8321], ["O", 0.5456, 0.3095, 0.5165], ["O", 0.5626, 0.0907, 0.8839], ["O", 0.0008, 0.2952, 0.5845], ["La", 0.7031, 0.8919, 0.7428], ["N", 0.7371, 0.8823, 0.5637], ["O", 0.5379, 0.6607, 0.772], ["O", 0.241, 0.4401, 0.8077], ["La", 0.5783, 0.178, 0.7312], ["O", 0.3124, 0.1246, 0.4407], ["O", 0.8891, 0.3545, 0.8485], ["O", 0.198, 0.0273, 0.8815], ["La", 0.3712, 0.431, 0.2839], ["La", 0.014, 0.2851, 0.7683], ["N", 0.5505, 0.8833, 0.6666], ["La", 0.4952, 0.6918, 0.6089], ["O", 0.7325, 0.2514, 0.2588], ["La", 0.9357, 0.8751, 0.8549], ["La", 0.7802, 0.313, 0.4872], ["O", 0.577, 0.841, 0.3184], ["O", 0.1085, 0.1732, 0.4931], ["La", 0.2957, 0.8765, 0.6386], ["La", 0.0867, 0.9498, 0.7192], ["O", 0.8722, 0.5004, 0.5647], ["O", 0.6078, 0.4954, 0.328], ["O", 0.9912, 0.1095, 0.8395], ["O", 0.6733, 0.5969, 0.6243], ["La", 0.7877, 0.0865, 0.6185], ["O", 0.4151, 0.6588, 0.2269], ["La", 0.963, 0.2446, 0.2562], ["La", 0.9396, 0.6091, 0.7778], ["La", 0.7814, 0.0932, 0.8715], ["La", 0.7216, 0.079, 0.3684], ["La", 0.6468, 0.3519, 0.6026], ["O", 0.8902, 0.973, 0.6779], ["O", 0.0335, 0.4517, 0.473], ["La", 0.0827, 0.9886, 0.2807], ["O", 0.5031, 0.307, 0.6796], ["O", 0.7659, 0.2823, 0.6652], ["La", 0.6938, 0.7983, 0.2498], ["La", 0.3491, 0.7722, 0.2872], ["La", 0.8733, 0.9517, 0.4863], ["La", 0.1508, 0.2068, 0.3998], ["La", 0.759, 0.4957, 0.264], ["O", 0.182, 0.1784, 0.7474], ["O", 0.0585, 0.5196, 0.743], ["N", 0.9699, 0.2437, 0.3489], ["O", 0.7044, 0.7533, 0.4343], ["O", 0.7394, 0.1067, 0.7804], ["O", 0.3106, 0.9131, 0.5399], ["O", 0.042, 0.9669, 0.3724], ["O", 0.3683, 0.7544, 0.8194], ["La", 0.6373, 0.3578, 0.8611], ["La", 0.2654, 0.2844, 0.6589], ["O", 0.4387, 0.6774, 0.509], ["La", 0.8569, 0.6899, 0.3832], ["O", 0.6725, 0.2359, 0.4013], ["O", 0.3154, 0.2406, 0.3384], ["O", 0.8498, 0.6148, 0.8706], ["La", 0.0757, 0.6887, 0.5135], ["La", 0.0504, 0.4917, 0.379], ["O", 0.7532, 0.0705, 0.4587], ["La", 0.3337, 0.9412, 0.8243], ["O", 0.7291, 0.506, 0.4459], ["La", 0.2899, 0.1297, 0.5313], ["N", 0.2811, 0.5735, 0.3381], ["O", 0.4092, 0.4479, 0.4393], ["O", 0.3384, 0.9701, 0.7284], ["La", 0.0115, 0.4765, 0.6426], ["O", 0.985, 0.8364, 0.5287], ["La", 0.4825, 0.6499, 0.8593], ["La", 0.3061, 0.6088, 0.7396], ["O", 0.4882, 0.4403, 0.8672], ["La", 0.5207, 0.3222, 0.3978], ["La", 0.6126, 0.5378, 0.7181], ["H", 0.6672, 0.1975, 0.2309], ["H", 0.5558, 0.5243, 0.1861], ["H", 0.3976, 0.6343, 0.1896], ["H", 0.1845, 0.2313, 0.2005], ["H", 0.8965, 0.6107, 0.9027], ["H", 0.5338, 0.0727, 0.9209], ["H", 0.2171, 0.0427, 0.9194], ["H", 0.9573, 0.4086, 0.8757]]}, "structure_after_r2scan": {"lattice_angstrom": [[11.0, 0.0, 0.0], [-5.5, 9.526, 0.0], [0.0, 0.0, 24.968]], "sites_fractional": [["Mo", 0.1199, 0.5786, 0.0557], ["S", 0.7863, 0.2453, 0.9923], ["S", 0.788, 0.245, 0.1165], ["Mo", 0.2857, 0.9106, 0.0571], ["S", 0.9549, 0.5806, 0.9943], ["S", 0.9525, 0.577, 0.1188], ["Mo", 0.1205, 0.0812, 0.0549], ["S", 0.7891, 0.748, 0.9929], ["S", 0.7846, 0.7476, 0.1176], ["Mo", 0.2818, 0.4078, 0.0534], ["S", 0.9535, 0.0782, 0.9916], ["S", 0.9534, 0.0801, 0.1167], ["Mo", 0.4535, 0.7502, 0.0548], ["S", 0.1187, 0.4139, 0.9915], ["S", 0.1196, 0.4107, 0.1172], ["Mo", 0.4518, 0.2458, 0.0545], ["S", 0.117, 0.9079, 0.9953], ["S", 0.1186, 0.9139, 0.119], ["Mo", 0.6227, 0.5797, 0.0542], ["S", 0.2861, 0.245, 0.9914], ["S", 0.2874, 0.2468, 0.1164], ["Mo", 0.7861, 0.9139, 0.0545], ["S", 0.4528, 0.5803, 0.9927], ["S", 0.4498, 0.5762, 0.1138], ["Mo", 0.6184, 0.0774, 0.0551], ["S", 0.2848, 0.7466, 0.9933], ["S", 0.2864, 0.7445, 0.1186], ["Mo", 0.7881, 0.4134, 0.055], ["S", 0.448, 0.0754, 0.9947], ["S", 0.4538, 0.081, 0.1181], ["Mo", 0.9506, 0.7433, 0.057], ["S", 0.6211, 0.4123, 0.9927], ["S", 0.6204, 0.4109, 0.1161], ["Mo", 0.9552, 0.2459, 0.054], ["S", 0.6199, 0.9139, 0.992], ["S", 0.6209, 0.9138, 0.1175], ["O", 0.7139, 0.4307, 0.7777], ["La", 0.5374, 0.9361, 0.5132], ["La", 0.6331, 0.5919, 0.5003], ["La", 0.8799, 0.7848, 0.6132], ["O", 0.901, 0.5458, 0.3338], ["La", 0.1925, 0.4331, 0.5273], ["O", 0.852, 0.7687, 0.7651], ["O", 0.641, 0.1572, 0.5669], ["O", 0.6034, 0.559, 0.2184], ["N", 0.1003, 0.7461, 0.419], ["O", 0.3642, 0.4015, 0.5762], ["O", 0.733, 0.8797, 0.8669], ["O", 0.0561, 0.3063, 0.6683], ["O", 0.3936, 0.5321, 0.69], ["O", 0.2666, 0.0826, 0.6256], ["N", 0.1876, 0.2732, 0.2366], ["O", 0.9122, 0.7895, 0.2775], ["O", 0.2779, 0.9436, 0.3027], ["La", 0.4873, 0.6988, 0.403], ["La", 0.2949, 0.9606, 0.3973], ["O", 0.4526, 0.2028, 0.811], ["O", 0.0789, 0.775, 0.6576], ["O", 0.2412, 0.6441, 0.599], ["O", 0.8893, 0.0393, 0.264], ["O", 0.4834, 0.9128, 0.4211], ["O", 0.1092, 0.8412, 0.8049], ["La", 0.2715, 0.2662, 0.8312], ["O", 0.5775, 0.3554, 0.5196], ["O", 0.581, 0.1124, 0.8839], ["O", 0.9629, 0.322, 0.5651], ["La", 0.7319, 0.9051, 0.7356], ["N", 0.7249, 0.8891, 0.5721], ["O", 0.5501, 0.7025, 0.7765], ["O", 0.2358, 0.4463, 0.801], ["La", 0.5869, 0.1906, 0.7341], ["O", 0.3525, 0.1687, 0.4375], ["O", 0.907, 0.3791, 0.8454], ["O", 0.2035, 0.0404, 0.8843], ["La", 0.3881, 0.4607, 0.2789], ["La", 0.0203, 0.2938, 0.7569], ["N", 0.5792, 0.8944, 0.6553], ["La", 0.4837, 0.6668, 0.6088], ["O", 0.7667, 0.3052, 0.2473], ["La", 0.9465, 0.8834, 0.8559], ["La", 0.7934, 0.3283, 0.4962], ["O", 0.5916, 0.8711, 0.322], ["O", 0.1351, 0.1999, 0.4962], ["La", 0.3191, 0.9018, 0.6301], ["La", 0.1024, 0.9491, 0.721], ["O", 0.867, 0.5447, 0.5773], ["O", 0.6366, 0.5668, 0.3246], ["O", 0.0018, 0.1191, 0.8374], ["O", 0.6656, 0.607, 0.6413], ["La", 0.8107, 0.1309, 0.6199], ["O", 0.4663, 0.7134, 0.2234], ["La", 0.9708, 0.2664, 0.2656], ["La", 0.9468, 0.6017, 0.7866], ["La", 0.802, 0.1138, 0.867], ["La", 0.7311, 0.0866, 0.381], ["La", 0.6438, 0.3731, 0.61], ["O", 0.9194, 0.9713, 0.6781], ["O", 0.0509, 0.491, 0.4742], ["La", 0.1203, 0.0288, 0.2822], ["O", 0.5045, 0.3215, 0.6894], ["O", 0.7707, 0.3024, 0.6682], ["La", 0.7162, 0.8155, 0.2621], ["La", 0.3695, 0.7999, 0.2852], ["La", 0.8946, 0.9893, 0.4945], ["La", 0.1908, 0.2432, 0.4014], ["La", 0.7921, 0.5401, 0.2613], ["O", 0.1853, 0.1828, 0.7464], ["O", 0.0701, 0.5315, 0.7343], ["N", 0.9884, 0.2675, 0.3579], ["O", 0.7357, 0.8098, 0.4333], ["O", 0.7564, 0.114, 0.7756], ["O", 0.3106, 0.9293, 0.5321], ["O", 0.0798, 0.0043, 0.3731], ["O", 0.364, 0.7592, 0.836], ["La", 0.636, 0.367, 0.8641], ["La", 0.2694, 0.2906, 0.6606], ["O", 0.449, 0.6825, 0.5077], ["La", 0.8926, 0.7387, 0.3827], ["O", 0.685, 0.2514, 0.4074], ["O", 0.3453, 0.2768, 0.3328], ["O", 0.8507, 0.6218, 0.8764], ["La", 0.0835, 0.7148, 0.5099], ["La", 0.0625, 0.5191, 0.3811], ["O", 0.7656, 0.0967, 0.4727], ["La", 0.3438, 0.9565, 0.8306], ["O", 0.7616, 0.5473, 0.4429], ["La", 0.3351, 0.1755, 0.5285], ["N", 0.2973, 0.5968, 0.3347], ["O", 0.447, 0.4762, 0.436], ["O", 0.3672, 0.9547, 0.7323], ["La", 0.0176, 0.5037, 0.6386], ["O", 0.9411, 0.8167, 0.5235], ["La", 0.5091, 0.6814, 0.8664], ["La", 0.32, 0.652, 0.749], ["O", 0.4954, 0.4615, 0.8617], ["La", 0.563, 0.3685, 0.3915], ["La", 0.5978, 0.5405, 0.7321], ["H", 0.6966, 0.2438, 0.2219], ["H", 0.5786, 0.558, 0.1815], ["H", 0.4562, 0.679, 0.1872], ["H", 0.1562, 0.2392, 0.1982], ["H", 0.8955, 0.6127, 0.9083], ["H", 0.5557, 0.0871, 0.921], ["H", 0.2252, 0.0658, 0.9214], ["H", 0.9859, 0.4255, 0.8697]]}, "definitions": "The barrier for holes is the channel's valence edge less the insulator's, and that for electrons is the insulator's conduction edge less the channel's. By our own rule, the glass's valence edge passes over one filled level for every 20 anions, which in oxides usually puts it 0.2 to 0.7 eV under the highest, and with nitrogen can put it further. Its conduction edge passes over up to as many empty levels that are spread over fewer than ten atoms.", "notes_on_the_results": {"why_null": "Most of this design's stacks have no gap, so charge can cross their interfaces and pin the line-up. The mean barriers are left null, as are those of each stack with no gap."}, "run_times": ["r²SCAN and HSE06 on the channel in our DFT code, 2 runs (3 to 12 atoms): 8 to 30 s each on 16 vCPUs (AMD EPYC, Intel Xeon).", "melt, quench and vibrations of the glass with PET-MAD, 6 runs (90 atoms): 1,530 to 3,086 s each on 4 vCPUs (AMD EPYC).", "r²SCAN relaxation of the glass in our DFT code, 6 runs (90 atoms): 169 to 448 s each on 16 vCPUs (AMD EPYC, Intel Xeon).", "levels of the glass in our DFT code, once with HSE06 and twice with dielectric-dependent PBE0, 6 runs (90 atoms): 265 to 980 s each on 16 vCPUs (AMD EPYC, Intel Xeon).", "melt and quench of the film with PET-MAD, 16 runs (109 atoms): 1,573 to 3,059 s each on 4 vCPUs (AMD EPYC).", "relaxation of the sheet on the film with PET-MAD and D3, 16 runs (145 atoms): 234 to 602 s each on 4 vCPUs (AMD EPYC).", "r²SCAN+rVV10 relaxation of the stack in our DFT code, 16 runs (145 atoms): 86 to 331 s each on 16 vCPUs (AMD EPYC, Intel Xeon)."]}